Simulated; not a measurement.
{"material": "Ag(111) on MoC(10−11) (tungsten carbide structure)", "family": "metal films on conducting carbides and nitrides", "design": {"metal": "Ag(111)", "substrate": "MoC(10-11)"}, "interface": "Ag(111) on MoC(10−11) (tungsten carbide structure)", "metal_structure": "fcc", "model": "A clean film on a clean face, at 0 K. It is strained to a common cell with at least six of its atoms to a layer, and never to a smaller one or a multiple of that, even where the two lattices match, so it usually meets the face at many different sites. The work of adhesion is the work to part them, or twice the metal's surface energy if that is less. The contact angle follows from it by the Young–Dupré equation.", "method": "r²SCAN+rVV10 with PAW at 450 eV, in the DFT code. The learned potential PET-MAD searched for the face's reconstruction and the film's placing, and DFT relaxed the lowest that it found, with the ceramic's lower half held and the film's outer layers rigid. There is no dipole correction. Each material's crystal and surface energy, and an insulator's band edges, were calculated once beforehand, and aren't among this design's timed runs.", "check_against_measurements": {"summary": "The work of adhesion was compared with published wetting, mostly read at second hand (Samsonov 1980, Xiao 1996, Nicholas 1998, Frage 2002, and others). Nearly all is of liquid drops, whose works were divided by 0.78, the median ratio of the liquids' measured tensions to the calculated surface energies. Only six pairs on these crystals were scored, too few for a verdict. Changes between Ag, Cu, Co and Ni on TiN were 0.89 J/m² off, against 1.68 for predicting none. The one change of substrate was 2.7 J/m² off, against a single doubtful angle for Co on ZrN, so the least change is supported only for a change of metal. On TiN and TiC, Ag, Cu, Co and Sn came out 0.5 to 1.2 J/m² too high. Pairs that reacted in the laboratory or were disputed were left out, though some are allowed here, such as Co on TiC. The angle was not scored, and the height is unchecked. Those six are all on the rock salt structure. Two that were found later, Cu on Mo₂C and Ag on Ti₂SnC, were missed by 0.1 and 0.2 J/m². The second was calculated to wet fully, so its value is just twice silver's surface energy. The other structures are unchecked, as are films of Sb, Bi and compounds.", "properties": {"work of adhesion": {"bar": "missed, with an error in a change of 1.30 J/m² where at most 0.45 was allowed, on 4 independent changes where 8 were needed", "least_change_taken_as_resolved": "1.5 J/m²"}}}, "work_of_adhesion_J_per_m2": 2.35, "work_to_part_J_per_m2": 2.35, "work_to_part_before_sides_relax_J_per_m2": 2.56, "work_to_part_by_PET_MAD_J_per_m2": 1.75, "given_back_as_sides_relax_J_per_m2": {"film": 0.13, "ceramic": 0.07}, "contact_angle_degrees": 26, "metal_surface_energy_J_per_m2": 1.24, "ceramic_surface_energy_mean_of_both_faces_J_per_m2": 3.87, "first_layer_above_highest_ceramic_atom_angstrom": 2.38, "first_layer_to_nearest_ceramic_atom": {"Ag–C": {"least_angstrom": 2.44, "mean_angstrom": 3.0, "film_atoms": 12, "film_atoms_near_the_least": 3, "near_means_within_angstrom": 0.35}, "Ag–Mo": {"least_angstrom": 2.71, "mean_angstrom": 2.85, "film_atoms": 12, "film_atoms_near_the_least": 12, "near_means_within_angstrom": 0.35}}, "in_the_top_angstrom_of_a_cell_of_the_bare_face": "1 Mo and 1 C", "area_angstrom2": 87.8, "film_principal_strains": [0.0206, -0.0035], "angle_as_laid_between_film_shortest_in_plane_bond_and_face_shortest_repeat_degrees": 18.7, "k_mesh": [5, 2, 1], "crystals": ["MoC is indexed in P-6m2, with a = 2.906 Å, c = 2.815 Å, as DFT relaxed it. It started from the Materials Project's entry mp-2305, which PET-MAD relaxed first."], "structure_relaxed_by_PET_MAD": {"cell_angstrom": [[-5.089, 2.712, 0.0], [-6.919, -13.56, 0.0], [0.0, 0.0, 28.292]], "elements": ["C", "C", "C", "C", "C", "C", "C", "C", "Mo", "Mo", "Mo", "Mo", "Mo", "Mo", "Mo", "Mo", "C", "C", "C", "C", "C", "C", "C", "C", "Mo", "Mo", "Mo", "Mo", "Mo", "Mo", "Mo", "Mo", "C", "C", "C", "C", "C", "C", "C", "C", "Mo", "Mo", "Mo", "Mo", "Mo", "Mo", "Mo", "Mo", "C", "C", "C", "C", "C", "C", "C", "C", "Mo", "Mo", "Mo", "Mo", "Mo", "Mo", "Mo", "Mo", "C", "C", "C", "C", "C", "C", "C", "C", "Mo", "Mo", "Mo", "Mo", "Mo", "Mo", "Mo", "Mo", "Ag", "Ag", "Ag", "Ag", "Ag", "Ag", "Ag", "Ag", "Ag", "Ag", "Ag", "Ag", "Ag", "Ag", "Ag", "Ag", "Ag", "Ag", "Ag", "Ag", "Ag", "Ag", "Ag", "Ag", "Ag", "Ag", "Ag", "Ag", "Ag", "Ag", "Ag", "Ag", "Ag", "Ag", "Ag", "Ag", "Ag", "Ag", "Ag", "Ag", "Ag", "Ag", "Ag", "Ag", "Ag", "Ag", "Ag", "Ag"], "positions_angstrom": [[-11.004, -10.462, 5.5], [-8.002, -7.75, 5.5], [-6.959, -10.462, 5.5], [-3.956, -7.75, 5.5], [-6.044, -2.326, 5.5], [-5.0, -5.038, 5.5], [-3.042, 0.386, 5.5], [-1.998, -2.326, 5.5], [-8.837, -9.628, 5.746], [-5.834, -6.916, 5.746], [-9.88, -6.916, 5.746], [-6.878, -4.204, 5.746], [-3.876, -1.492, 5.746], [-2.832, -4.204, 5.746], [-7.793, -12.341, 5.746], [-4.92, 1.22, 5.746], [-9.83, -8.454, 7.317], [-6.828, -5.742, 7.317], [-5.784, -8.454, 7.317], [-7.872, -3.03, 7.317], [-4.869, -0.317, 7.317], [-3.826, -3.03, 7.317], [-8.786, -11.166, 7.317], [-0.824, -0.317, 7.317], [-10.831, -10.396, 7.6], [-7.828, -7.683, 7.6], [-6.785, -10.396, 7.6], [-8.872, -4.971, 7.6], [-5.87, -2.259, 7.6], [-4.826, -4.971, 7.6], [-2.868, 0.453, 7.6], [-1.824, -2.259, 7.6], [-6.726, -11.929, 9.179], [-8.813, -6.505, 9.179], [-7.77, -9.217, 9.179], [-4.767, -6.505, 9.179], [-6.855, -1.081, 9.179], [-5.811, -3.793, 9.179], [-3.852, 1.631, 9.179], [-2.809, -1.081, 9.179], [-9.778, -8.432, 9.491], [-6.771, -5.723, 9.491], [-5.731, -8.435, 9.492], [-7.812, -3.008, 9.493], [-4.815, -0.298, 9.492], [-3.768, -3.008, 9.494], [-8.733, -11.141, 9.49], [-0.772, -0.294, 9.49], [-9.708, -9.953, 11.066], [-6.694, -7.255, 11.071], [-5.661, -9.958, 11.074], [-7.73, -4.544, 11.064], [-4.733, -1.828, 11.08], [-3.685, -4.538, 11.074], [-1.742, 0.889, 11.067], [-5.786, 0.887, 11.073], [-6.655, -11.89, 11.381], [-8.727, -6.479, 11.383], [-7.692, -9.181, 11.393], [-4.673, -6.481, 11.376], [-6.762, -1.05, 11.4], [-5.712, -3.77, 11.391], [-3.773, 1.67, 11.373], [-2.722, -1.046, 11.392], [-11.672, -10.704, 12.882], [-8.656, -7.987, 12.911], [-7.635, -10.703, 12.888], [-4.596, -8.007, 12.882], [-6.682, -2.599, 12.916], [-5.64, -5.311, 12.88], [-3.711, 0.142, 12.883], [-2.643, -2.579, 12.897], [-9.671, -9.928, 13.203], [-6.599, -7.234, 13.211], [-5.601, -9.945, 13.222], [-7.664, -4.551, 13.195], [-4.65, -1.812, 13.216], [-3.616, -4.553, 13.228], [-1.691, 0.957, 13.219], [-5.704, 0.94, 13.211], [-13.388, -13.5, 15.759], [-15.875, -11.933, 15.798], [-15.997, -14.743, 15.854], [-15.86, -17.765, 15.67], [-18.546, -13.55, 15.406], [-18.345, -16.438, 15.655], [-18.075, -19.506, 15.756], [-17.812, -22.531, 15.683], [-20.603, -18.199, 15.455], [-20.305, -21.265, 15.666], [-13.304, -10.677, 15.826], [-15.807, -9.142, 15.532], [-12.499, -12.014, 18.096], [-15.066, -10.584, 18.112], [-14.993, -13.499, 18.141], [-14.942, -16.424, 18.003], [-17.576, -12.234, 18.049], [-17.546, -15.103, 18.108], [-17.391, -17.99, 18.077], [-17.208, -20.978, 18.035], [-19.965, -16.675, 17.975], [-19.783, -19.615, 18.033], [-19.562, -22.585, 18.084], [-22.128, -21.248, 18.028], [-11.858, -10.456, 20.439], [-14.402, -9.1, 20.439], [-14.283, -12.038, 20.439], [-14.164, -14.976, 20.439], [-16.828, -10.682, 20.439], [-16.709, -13.62, 20.439], [-16.59, -16.558, 20.439], [-16.47, -19.496, 20.439], [-19.134, -15.202, 20.439], [-19.015, -18.14, 20.439], [-18.896, -21.078, 20.439], [-21.441, -19.722, 20.439], [-13.395, -13.469, 22.792], [-15.94, -12.113, 22.792], [-15.821, -15.051, 22.792], [-15.702, -17.989, 22.792], [-18.365, -13.695, 22.792], [-18.246, -16.633, 22.792], [-18.127, -19.571, 22.792], [-18.008, -22.509, 22.792], [-20.672, -18.215, 22.792], [-20.553, -21.153, 22.792], [-13.514, -10.531, 22.792], [-16.059, -9.175, 22.792]]}, "structure_relaxed_by_DFT": {"cell_angstrom": [[-5.089, 2.712, 0.0], [-6.919, -13.56, 0.0], [0.0, 0.0, 28.292]], "elements": ["C", "C", "C", "C", "C", "C", "C", "C", "Mo", "Mo", "Mo", "Mo", "Mo", "Mo", "Mo", "Mo", "C", "C", "C", "C", "C", "C", "C", "C", "Mo", "Mo", "Mo", "Mo", "Mo", "Mo", "Mo", "Mo", "C", "C", "C", "C", "C", "C", "C", "C", "Mo", "Mo", "Mo", "Mo", "Mo", "Mo", "Mo", "Mo", "C", "C", "C", "C", "C", "C", "C", "C", "Mo", "Mo", "Mo", "Mo", "Mo", "Mo", "Mo", "Mo", "C", "C", "C", "C", "C", "C", "C", "C", "Mo", "Mo", "Mo", "Mo", "Mo", "Mo", "Mo", "Mo", "Ag", "Ag", "Ag", "Ag", "Ag", "Ag", "Ag", "Ag", "Ag", "Ag", "Ag", "Ag", "Ag", "Ag", "Ag", "Ag", "Ag", "Ag", "Ag", "Ag", "Ag", "Ag", "Ag", "Ag", "Ag", "Ag", "Ag", "Ag", "Ag", "Ag", "Ag", "Ag", "Ag", "Ag", "Ag", "Ag", "Ag", "Ag", "Ag", "Ag", "Ag", "Ag", "Ag", "Ag", "Ag", "Ag", "Ag", "Ag"], "positions_angstrom": [[-11.004, -10.462, 5.5], [-8.002, -7.75, 5.5], [-6.959, -10.462, 5.5], [-3.956, -7.75, 5.5], [-6.044, -2.326, 5.5], [-5.0, -5.038, 5.5], [-3.042, 0.386, 5.5], [-1.998, -2.326, 5.5], [-8.837, -9.628, 5.746], [-5.834, -6.916, 5.746], [-9.88, -6.916, 5.746], [-6.878, -4.204, 5.746], [-3.876, -1.492, 5.746], [-2.832, -4.204, 5.746], [-7.793, -12.341, 5.746], [-4.92, 1.22, 5.746], [-9.83, -8.454, 7.317], [-6.828, -5.742, 7.317], [-5.784, -8.454, 7.317], [-7.872, -3.03, 7.317], [-4.869, -0.317, 7.317], [-3.826, -3.03, 7.317], [-8.786, -11.166, 7.317], [-0.824, -0.317, 7.317], [-10.831, -10.396, 7.6], [-7.828, -7.683, 7.6], [-6.785, -10.396, 7.6], [-8.872, -4.971, 7.6], [-5.87, -2.259, 7.6], [-4.826, -4.971, 7.6], [-2.868, 0.453, 7.6], [-1.824, -2.259, 7.6], [-6.726, -11.929, 9.179], [-8.813, -6.505, 9.179], [-7.77, -9.217, 9.179], [-4.767, -6.505, 9.179], [-6.855, -1.081, 9.179], [-5.811, -3.793, 9.179], [-3.852, 1.631, 9.179], [-2.809, -1.081, 9.179], [-9.782, -8.432, 9.49], [-6.774, -5.725, 9.489], [-5.735, -8.436, 9.491], [-7.815, -3.01, 9.491], [-4.818, -0.299, 9.491], [-3.771, -3.01, 9.492], [-8.737, -11.142, 9.489], [-0.775, -0.296, 9.489], [-9.73, -9.96, 11.069], [-6.715, -7.261, 11.076], [-5.681, -9.963, 11.08], [-7.753, -4.553, 11.065], [-4.754, -1.834, 11.083], [-3.706, -4.546, 11.078], [-1.765, 0.882, 11.071], [-5.807, 0.88, 11.076], [-6.679, -11.898, 11.369], [-8.752, -6.488, 11.368], [-7.716, -9.188, 11.379], [-4.697, -6.493, 11.361], [-6.786, -1.06, 11.382], [-5.737, -3.782, 11.374], [-3.799, 1.662, 11.358], [-2.746, -1.057, 11.378], [-11.706, -10.714, 12.873], [-8.687, -7.995, 12.908], [-7.672, -10.714, 12.882], [-4.627, -8.019, 12.871], [-6.714, -2.614, 12.901], [-5.676, -5.328, 12.87], [-3.748, 0.129, 12.878], [-2.673, -2.599, 12.881], [-9.699, -9.937, 13.189], [-6.626, -7.24, 13.199], [-5.625, -9.951, 13.209], [-7.689, -4.556, 13.18], [-4.677, -1.834, 13.198], [-3.639, -4.57, 13.203], [-1.727, 0.955, 13.198], [-5.728, 0.936, 13.199], [-13.426, -13.513, 15.693], [-15.865, -11.876, 15.722], [-16.054, -14.685, 15.784], [-15.907, -17.726, 15.596], [-18.593, -13.531, 15.333], [-18.372, -16.412, 15.581], [-18.083, -19.489, 15.69], [-17.778, -22.532, 15.622], [-20.606, -18.176, 15.368], [-20.244, -21.279, 15.56], [-13.254, -10.711, 15.756], [-15.752, -9.119, 15.394], [-12.488, -12.029, 17.998], [-15.053, -10.574, 18.01], [-15.005, -13.488, 18.045], [-14.961, -16.408, 17.897], [-17.58, -12.238, 17.944], [-17.569, -15.101, 18.015], [-17.415, -17.983, 17.981], [-17.217, -20.974, 17.936], [-19.986, -16.664, 17.875], [-19.797, -19.613, 17.936], [-19.555, -22.589, 17.98], [-22.119, -21.258, 17.916], [-11.858, -10.453, 20.301], [-14.402, -9.097, 20.301], [-14.283, -12.035, 20.301], [-14.164, -14.973, 20.301], [-16.828, -10.679, 20.301], [-16.709, -13.617, 20.301], [-16.59, -16.555, 20.301], [-16.47, -19.493, 20.301], [-19.134, -15.199, 20.301], [-19.015, -18.137, 20.301], [-18.896, -21.075, 20.301], [-21.44, -19.719, 20.301], [-13.395, -13.466, 22.654], [-15.94, -12.11, 22.654], [-15.821, -15.048, 22.654], [-15.702, -17.986, 22.654], [-18.365, -13.692, 22.654], [-18.246, -16.63, 22.654], [-18.127, -19.568, 22.654], [-18.008, -22.506, 22.654], [-20.672, -18.212, 22.654], [-20.552, -21.15, 22.654], [-13.514, -10.528, 22.654], [-16.059, -9.172, 22.654]]}, "run_times": ["search of a film's placings with PET-MAD (128 atoms): 76 s on 16 vCPUs (AMD EPYC).", "r²SCAN+rVV10 relaxation of a slab, 5 runs (48 to 128 atoms): 47 to 402 s each on 16 vCPUs (AMD EPYC, Intel Xeon)."]}